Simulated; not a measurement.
{"formula": "FeNi3Pt12", "space_group": "P4/mmm", "property": "plasma frequency and Fermi velocity", "method": {"name": "r²SCAN", "program": "The DFT code and BoltzTraP2 26.3.1", "known_error": "In our tests on 28 metals, its plasma frequencies missed the measured ones by 13% in the median and were mostly too high, most of all in the magnets Fe and FeSn, at 1.7 and 2.6 times the measured."}, "notes": ["The sums over the Fermi surface are at 300 K, without spin–orbit coupling. The plasma frequency is Drude's, unscreened. All electrons are taken to have one mean free path λ, which isn't calculated. Correlations that make electrons heavier are left out.", "These are the figures of the magnetic order that is given, and can change much with that order.", "The remaining notes are on the crystal's structure and ground state.", "r²SCAN puts the magnetic metals Cr, Fe and Co too low in energy beside many of their compounds, so one that has been made can seem unstable, most of all where that element is among its competing phases.", "r²SCAN can give a metal moments that are too large, or that the real one lacks, and can choose the wrong order."], "caution": "Some of these results are doubtful; see the notes after them.", "values": {"plasma_frequency_eV": 5.29, "rms_fermi_velocity_1e5_m_per_s": 3.52, "resistivity_times_mean_free_path_1e-16_ohm_m2": 7.64, "lowest_plasma_frequency_eV": 4.91, "highest_plasma_frequency_eV": 5.47, "resistivity_times_mean_free_path_along_best_axis_1e-16_ohm_m2": 7.01, "resistivity_times_mean_free_path_along_worst_axis_1e-16_ohm_m2": 9.31, "spin_polarisation_of_current_percent": 30}, "structure": {"cell": {"a": 3.863, "c": 15.419}, "sites": [["Fe", "1a", 0, 0, 0], ["Ni", "1b", 0, 0, 0.5], ["Ni", "2g", 0, 0, 0.2521], ["Pt", "1c", 0.5, 0.5, 0], ["Pt", "1d", 0.5, 0.5, 0.5], ["Pt", "2h", 0.5, 0.5, 0.2506], ["Pt", "4i", 0, 0.5, 0.1251], ["Pt", "4i", 0, 0.5, 0.3759]], "relaxed_in": "r²SCAN", "starting_structure": "a calculated one from the Alexandria database"}, "ground_state": {"method": "r²SCAN", "program": "dft", "energy_above_hull_meV_per_atom": 21, "magnetic_order": "ferromagnetic"}, "notes_on_the_results": {"notes": ["The plasma frequency is 5.47 eV in the ab plane and 4.91 along c, with a root mean square of 5.29.", "The resistivity times λ is 7.01 × 10⁻¹⁶ Ω m² in the ab plane and 9.31 along c, with a harmonic mean of 7.64.", "The mean plasma frequency is 4.27 eV for the majority spin and 3.12 eV for the minority spin, which add in squares. In these sums the two spins have 0.41 and 0.83 states per eV and atom, with root-mean-square velocities of 4.94 and 2.54 × 10⁵ m/s. With one relaxation time, the current's spin polarisation is 30%, in favour of the majority spin.", "A check of the slopes at some points suggests that the interpolation makes the plasma frequency about 3% too low."]}, "run_times": {"this_property": ["r²SCAN single point with band energies, 79 runs (16 atoms, 1,152 k-points, spin-polarised): from 57 s (bands at 160 k-points) to 5.0 min (bands at 244 k-points) on 16 vCPUs, summing to 3.2 h.", "BoltzTraP2, band interpolation and Boltzmann transport, 5 runs (16 atoms): from 7 s (31 bands, 44 irreducible k-points) to 42 s (33 bands, 1,467 irreducible k-points) on 4 vCPUs (Intel Xeon), summing to 98 s.", "BoltzTraP2, band interpolation and Boltzmann transport, 2 runs (16 atoms, 33 bands): 1.9 min (3,900 irreducible k-points) and 12 min (10,584 irreducible k-points) on 32 vCPUs (AMD EPYC).", "Together these used 58 vCPU-hours."]}}